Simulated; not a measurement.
{"film": "Ni2Si", "face": "δ-Ni₂Si(100)", "precursor": "Ni(CO)4", "co_reactants": ["SiH2Cl2"], "about": "A calculated cycle of thermal atomic layer deposition (ALD), in growth on one face of the film itself, so it says nothing of nucleation on another material. Its values are calculated, and use a measurement only where they say so. The precursor and the process may never have been tried, and volatility wasn't calculated. * marks an adsorbed species, (g) a gas and (s) a solid. Formulas show which atoms are joined, and no multiple bonds.", "caveat": "In rev-vdW-DF2's tests of this slab with Cl, CO and an adatom, a finer k-mesh than the energies' moved an energy of adsorption by up to 0.007 eV (0.5%), a wider cell (where the site was the same) by 0.009 eV (0.7%), and more held layers by 0.07 eV (5.0%), where the percentages are of those energies' mean size. The film is taken to be this form of the crystal, though it may grow in another, or be amorphous.", "series": ["Thermal ALD on δ-Ni₂Si(100) with SiH2Cl2, in which the metal's precursor changes", "Thermal ALD on δ-Ni₂Si(100) from Ni(CO)4, in which the co-reactant changes", "Thermal ALD from Ni(CO)4 and SiH2Cl2, in which the film or its face changes"], "conditions": "Ni(CO)4 at 10 Pa for 2 s, then SiH2Cl2 at 100 Pa for 10 s, each followed by 5 s in vacuum.", "method": {"slab": "The slab was cut from the crystal at rev-vdW-DF2's lattice (a = 5.016, b = 3.715, c = 7.040 Å), and is 6.9 Å thick, with its lowest 44% of atoms held and Ni outermost. In rev-vdW-DF2 it had the lowest surface energy, by only 1 to 3%, of 57 endings of 9 low-index faces that aren't polar, each in its smallest cell, at chemical potentials midway between those of the film's equilibria with its two neighbouring solids.", "dft": "Plane-wave PAW DFT in our DFT code. Each adsorbed fragment and each step was calculated alone on a slab about 11 to 14 Å wide. Learned potentials proposed poses and paths, and rev-vdW-DF2 gave the structures and the adsorbates' harmonic vibrations. r²SCAN+rVV10, optB88-vdW and RPBE are single points on those. optB88-vdW is close kin to rev-vdW-DF2, so their agreement shows little. RPBE has no dispersion, and can leave a molecule unbound on those structures, which acts as a false barrier to its landing, so its kinetics means little for bulky precursors.", "network": "The steps were listed by rule: the loss of each ligand, the scissions of small fragments, chosen transfers of H and of ligands, and the ways to volatile products. A step outside that list may be faster. A metal complex or silane that any of our cycles doses is taken only in the pose in which it lands, even where a step makes it on the face. Some have a form that is lower by 0.2 to about 2 eV, so such a step can be far too slow. No step here joins C* to C2*, which can matter. ", "rates": "Harmonic transition-state theory, on the adsorbates' own modes less a saddle's lowest, with those under 50 cm⁻¹ raised to that, and ideal gases with their full entropy. There's no tunnelling, and equivalent paths count once. Diffusion and a molecule's landing in its adsorbed state are assumed to have no barrier. An atom joins or leaves a solid, with no barrier, as a bare adatom. On a flat face a lone one usually lies well above the solid, so the last ligand may leave more easily at a real step or island. A metal atom can also do so with one of the face's O, as at a kink, and in a further run with one halogen. Either can give etching, which may or may not be real. Where DFT's layers of a compound film's own elements, or of Al or Zn, gather into islands, atoms also pass straight between those and the solids, which can speed etching as well as growth, though a step's values are a lone adatom's. Other atoms first have to leave theirs.", "simulation": "Our own mean-field rate equations, with 15 sites a nm² and nothing fitted to measurements, ran from the clean face for up to 100 cycles. Residues can go on building up for thousands, so even a growth that isn't marked as still changing may later fall, or stop. By-products never return, one with a metal, Si or B but no C or H leaves no faster than its vapour pressure in that functional allows (where it isn't also a reactant, and the calculated solids and 100 Pa of O2 can make it up; RPBE's is often many powers of ten above the others', and can give false etching), and the face keeps its structure. In a cycle, residues stay on top and block the face, and a solid that their chemical potentials favour is only noted. The precursor was also run by itself, on the steps that all its cycles on this face share, and once more with its metal's carbides, nitrides, oxides and phosphides free to grow and one atomic layer of the film within reach. Any carbon of its own can also become graphite, with no barrier, in a third such run, and in no other. In those three its own O, and its N except on a nitride, are crowded as its other fragments are. No other solid has a surface of its own, so the model can miss the growth of an oxide that ends a real window. The cycles ended sooner only where they repeated exactly, or were very slow to integrate. Any others are marked as still changing if their deposit varied by over 5% plus 0.005 atoms a nm² in the last 30, unless they swing. A swing's mean can depend on the time steps. The metal and each calculated compound of the film's two elements can grow, with no barrier to nucleation or to mixing, though a bare metal atom reaches a compound only through its pure solid, and one atomic layer of the earlier film can react in each cycle, or in the whole of a reactant's run by itself. Many windows rest on that depth. Si or B that nothing takes up stays adsorbed, so its dose limits itself by assumption. Bare foreign adatoms that are under 1e-20 a site name no solid, unless the face also holds islands of them, or bare carbon chains.", "crowding": "A fragment's binding weakens as in DFT's layers of it, or of one with the same two or more atoms other than H, and steeply beyond the densest, which a small cell can make too sharp for a large ligand. Any other, and NH3, is raised by the layer's spreading pressure times its van der Waals footprint, and if it's volatile by at most its binding. Any attraction in DFT's layers is left out, unless single atoms gather into islands. A gas with a calculated vapour pressure counts as volatile above 1e-4 Pa, a sharp switch that can itself start or stop the growth. Only this cycle's own layers lend their curves, so another cycle on this face may crowd the same fragment differently. A molecule that may lie on top of the layer takes almost no room, so one that evaporates slowly can pile up past a layer. A metal complex's saddle is raised as its reactants are, and any other by the mean of its two sides. There are no hydrogen bonds between unlike species, so NH3 and H2O are hindered too much. In 5678 of our rev-vdW-DF2 calculations of a fragment or a saddle in a layer of another, made after this rule was chosen, the mean rise was 0.52 eV, and 0.80 eV by this rule, whose mean error was 0.50 eV (77% of the rises' mean size). 40% of those layers were of O, CO, Cl or F, and 75% on pure metals. A full layer can jam, since a step's products need their whole size in it, which can give a false lack of growth. Growth can be very sensitive to those sizes: making one residue 7% smaller cut one cycle's a hundredfold, and giving fragments that differ only in H their own sizes, in place of one, moved some onsets by over 200 K, in several functionals alike. The model also assumes that H crowds only H, that bare metal atoms crowd only each other, that a co-reactant's own O, N, halogen, Si, B, Al or Zn species crowd only each other (but for O beside a halide or oxide precursor), and that all the rest crowd each other. In DFT's layers those groups do crowd each other. The assumption stands in for a real layer's defects and for reactions on top of it, so the groups' amounts can add up to more than a real face holds. One further run has a single group."}, "checks_against_measurements": ["This model missed our pass mark against published processes (70% of each outcome right, and temperatures within 50 K, better than guessing their median and 75% in order). So did an earlier version, whose cases guided its changes. It ran at its own doses, on flat faces, and is fitted to no case, but wasn't built blind to any. Growth counted, self-limited or not, at any temperature that the paper tried, unless one foreign solid stayed favoured. The figures are rev-vdW-DF2's. Its new cases are too few for a pass. Of 6 processes that grew the metal, it grew it in 3, but all of those are just old cases with one more dose. In 6 that grew an oxide or a nitride, it grew no metal, but nothing else either. For 7 precursors, its temperatures of decomposition were a mean 219 K from the published ones (42% of the absolute temperature; +162 K with its sign), or 120 K (23%; +40 K) if their carbon can become graphite, against 85 K for guessing their median. Many of the published ones are only upper bounds, and one is disputed. On the old cases, which are no test of the changes, it grew the metal in 19 of the 24 that did (RPBE in 4, and rev-vdW-DF2 in 2 if every adsorbate crowds every other), and wrongly in 3 of the 11 that didn't. It was off by 78 K (16%; +58 K) in 18 lowest reported temperatures of growth, against 47 K for guessing, and by 267 K (50%; +255 K) in 8 of decomposition, or 126 K (24%; +37 K) with graphite, against 86 K. Temperatures outside 50 to 650 °C count as those ends, and without graphite 9 of the 15 precursors didn't decompose below 650 °C. Most of the processes that grew the metal burn the ligands of Ru, Rh or Ir, and none confirms the model's growth from a chloride, or of a silicide or an aluminide.", "Against the tabulated enthalpies of 26 whole reactions of 12 precursors (halides, carbonyls and RuO₄), for each molecule of precursor, the mean absolute error was 1.57 eV (47% of the mean size) in rev-vdW-DF2, 1.59 (47%) in r²SCAN+rVV10, 1.94 (57%) in optB88-vdW and 1.76 (52%) in RPBE. Every one was too far uphill in every method, so the methods' spread doesn't show this error. VASP repeated three of them in all but RPBE, and was a further 0.05 to 0.36 eV uphill (2% to 13% of the error). In rev-vdW-DF2, 93 differences between them of over 0.3 eV (5.1 on average) were 15% off, and 95% had the right sign. So rev-vdW-DF2 missed our pass mark (0.5 eV and 15%). For 3 that burn two precursors' ligands, the mean absolute error was 5.53 eV (8.9% of the mean size) in rev-vdW-DF2, 4.46 (7.1%) in r²SCAN+rVV10, 5.67 (9.1%) in optB88-vdW and 4.88 (7.8%) in RPBE. So rev-vdW-DF2 missed our pass mark (the same).", "Against 15 barriers of small molecules on Ru, Rh, Ir and NiAl, derived from measurements (three are those of functionals that match molecular beams, one of them RPBE), the mean absolute error was 0.41 eV (46% of the mean size) in rev-vdW-DF2, 0.50 (55%) in r²SCAN+rVV10, 0.35 (39%) in optB88-vdW and 0.16 (18%) in RPBE. On average rev-vdW-DF2 put the 7 from the gas 0.56 eV (77%) too low, the 5 splittings on the surface 0.29 eV (31%) too low and the 3 recombinations 0.28 eV (22%) too high. In rev-vdW-DF2, 29 differences between them of over 0.2 eV (0.87 on average) were 58% off, and 86% had the right sign. So rev-vdW-DF2 missed our pass mark (0.2 eV and 25%, with differences under 50% off and 85% right in sign). RPBE met it. Trends between faces are barely tested. No measured case had a halogen, a precursor or a large ligand, or was on Mo or a silicide.", "Against 9 binding energies of H, O and small molecules on Ru, Rh and Ir, derived from measurements, the mean absolute error was 0.33 eV (29% of the mean size) in rev-vdW-DF2, 0.49 (43%) in r²SCAN+rVV10, 0.33 (29%) in optB88-vdW and 0.29 (25%) in RPBE. In rev-vdW-DF2, all of them were too strong. RPBE's error is mostly that of NH₃ and two alkanes, which it binds too weakly or not at all. In rev-vdW-DF2, 7 differences between them of over 0.2 eV (0.61 on average) were 25% off, and 100% had the right sign. So rev-vdW-DF2 missed our pass mark (0.2 eV and 25%, with differences under 50% off and 85% right in sign). Trends between faces are barely tested. No measured case had a halogen, a precursor or a large ligand, or was on Mo or a compound."], "this_network": {"fragments": 57, "steps": {"with a saddle": 82, "with no saddle on their lowest proposed path": 1, "dropped, since a fragment of theirs falls apart by itself": 1}, "layers": 16}, "how_steps_are_given": "Each functional's list is the reaction energy and the barrier (electronic, in eV), and log10 of the rate constant per second at 200, 300 and 400 °C. All are for the bare face, and count from reactants that lie apart, so crowding changes them. A rate is the constant times each reactant's coverage, and a landing's is for one site at its dose's pressure. The bonds and the prefactor are rev-vdW-DF2's, and the prefactor goes with the electronic barrier at 300 °C. The lists of fastest steps rank only scissions, chosen transfers and desorption, and not additions or most other reverse steps, which may be faster.", "cycle": {"simulation": "rev-vdW-DF2's at 50 °C", "outcome": "unlimited growth", "its last cycle's balance for each Ni atom, to two figures, without traces but with side reactions, which an endless supply of gas can make huge": "Ni(CO)4(g) + 2.8 SiH2Cl2(g) → 0.38 Ni2Si(s) + 0.24 NiSi(s) + 1.2 SiHCl3(g) + 0.97 SiCl2(g) + 4 CO(g) + 2.2 H2(g)", "doubt": "For its gases to leave at 50 °C, the model's crowding has to weaken their binding: SiCl2's by at least 1.5 eV. On a real face they may stay, or react in another way.", "route": "One closed route along that cycle's net flows, for one unit of Ni2Si. Others run beside it, so its net reaction needn't be the balance.", "net": {"reaction": "2 Ni(CO)4(g) + 3 SiH2Cl2(g) → Ni2Si(s) + 2 SiHCl3(g) + 8 CO(g) + 2 H2(g)", "electronic energy, and free energy at 200, 300 and 400 °C with each gas at 1 bar, in eV": {"rev-vdW-DF2": [3.8, -0.94, -1.83, -2.71], "r²SCAN+rVV10": [4.06, -0.68, -1.57, -2.46], "optB88-vdW": [3.87, -0.87, -1.76, -2.65], "RPBE": [3.74, -1.0, -1.89, -2.77]}, "agreement": "The functionals agree on the sign at 300 °C, where they differ by up to 0.32 eV, or 18% of its mean size.", "by_other_methods": {"about": "Enthalpy at 298 K, partly from measurement. The gases and the solid's free atoms are in each method, in Gaussians, with rev-vdW-DF2's vibrations. The atoms condense by their elements' measured enthalpies of sublimation (CRC Handbook, 2000), and a compound forms from its elements in rev-vdW-DF2. It has no spin–orbit coupling, whose lowering of a heavy atom would put deposition further downhill. No rate or simulation uses it. Against the tabulated enthalpies of 12 reductions of gaseous halides and oxides by H₂, the mean absolute error was 0.46 eV (20% of the mean size) in ωB97M-V, 0.55 (23%) in ωB97M(2) and 0.35 (15%) in CCSD(T). So ωB97M-V missed our pass mark (0.5 eV and 15%). On the 26 reactions by which the slabs' methods were checked, the mean absolute error was 0.72 eV (21% of the mean size) in ωB97M-V, 0.85 (25%) in ωB97M(2) and 0.32 (9.4%) in CCSD(T). On the 3 that burn ligands, the mean absolute error was 1.68 eV (2.7% of the mean size) in ωB97M-V, 1.68 (2.7%) in ωB97M(2) and 0.32 (2.1%) in CCSD(T) (on the 1 that gave a value). No scored case had Rh or Ir. The double hybrid ωB97M(2) can break down on Ni and Co complexes: it gives 4.0 eV for Ni(CO)4 → Ni + 4 CO, over twice CCSD(T)'s 1.9. No scored case had Co.", "enthalpy_at_25_°C_eV": {"CCSD(T)": 1.72, "ωB97M-V": -0.38, "ωB97M(2)": 6.13}}}, "doses": [{"dose": "Ni(CO)4", "sum": "2 Ni(CO)4(g) → 2 Ni(s) + 8 CO(g)", "steps": [{"step": "Ni(CO)4(g) → Ni(CO)4*", "times": "2", "rev-vdW-DF2": [-2.02, 0.0, 3.8, 3.7, 3.7], "r²SCAN+rVV10": [-2.21, 0.0, 3.8, 3.7, 3.7], "optB88-vdW": [-2.09, 0.0, 3.8, 3.7, 3.7], "RPBE": [-0.99, 0.0, 3.8, 3.7, 3.7]}, {"step": "Ni(CO)4* → Ni(CO)3* + CO*, with no saddle by assumption", "times": "2", "note": "Many starts of Ni(CO)4* fell apart as they relaxed on the learned potential PET-MAD, so the simulation lets it split and rejoin with no saddle, beside any path that has one. DFT didn't test that.", "reaction_energy_eV": {"rev-vdW-DF2": -1.9, "r²SCAN+rVV10": -2.14, "optB88-vdW": -1.71, "RPBE": -1.65}}, {"step": "Ni(CO)3* → Ni(CO)2* + CO*", "times": "2", "rev-vdW-DF2": [-0.22, 0.37, 9.1, 9.8, 10.3], "r²SCAN+rVV10": [-0.23, 0.46, 8.2, 9.1, 9.7], "optB88-vdW": [-0.18, 0.33, 9.6, 10.2, 10.7], "RPBE": [-0.34, 0.28, 10.2, 10.7, 11.1], "bonds_at_the_saddle": "Ni–C 3.56 Å", "log10_prefactor": 13.1}, {"step": "Ni(CO)2* → Ni(CO)* + CO*", "times": "2", "rev-vdW-DF2": [-0.34, 0.15, 11.5, 11.8, 12.0], "r²SCAN+rVV10": [-0.34, 0.14, 11.5, 11.8, 12.0], "optB88-vdW": [-0.42, 0.08, 12.2, 12.4, 12.5], "RPBE": [-0.48, 0.09, 12.1, 12.3, 12.4], "bonds_at_the_saddle": "Ni–C 2.24 Å", "log10_prefactor": 13.1}, {"step": "Ni(CO)* → Ni* + CO*", "times": "2", "rev-vdW-DF2": [0.04, 0.47, 7.5, 8.4, 9.0], "r²SCAN+rVV10": [0.05, 0.45, 7.8, 8.7, 9.2], "optB88-vdW": [0.04, 0.52, 7.0, 8.0, 8.7], "RPBE": [0.02, 0.52, 7.1, 8.1, 8.7], "bonds_at_the_saddle": "Ni–C 2.55 Å", "log10_prefactor": 12.6}, {"step": "CO* → CO(g)", "times": "8", "rev-vdW-DF2": [1.84, 1.84, -3.3, 0.0, 2.2], "r²SCAN+rVV10": [2.01, 2.01, -5.1, -1.6, 0.9], "optB88-vdW": [1.78, 1.78, -2.7, 0.4, 2.6], "RPBE": [1.5, 1.5, 0.3, 2.9, 4.7], "log10_prefactor": 16.1}, {"step": "Ni* → Ni(s)", "times": "2", "reaction_energy_eV": {"rev-vdW-DF2": -0.06, "r²SCAN+rVV10": -0.2, "optB88-vdW": -0.02, "RPBE": 0.08}}]}, {"dose": "SiH2Cl2", "sum": "2 Ni(s) + 3 SiH2Cl2(g) → Ni2Si(s) + 2 SiHCl3(g) + 2 H2(g)", "steps": [{"step": "SiH2Cl2(g) → SiH2Cl2*", "times": "3", "rev-vdW-DF2": [-1.85, 0.0, 4.9, 4.9, 4.8], "r²SCAN+rVV10": [-2.15, 0.0, 4.9, 4.9, 4.8], "optB88-vdW": [-1.72, 0.0, 4.9, 4.9, 4.8], "RPBE": [-1.02, 0.0, 4.9, 4.9, 4.8]}, {"step": "SiH2Cl2* → SiHCl2* + H*, with no saddle by assumption", "times": "3", "note": "Many starts of SiH2Cl2* fell apart as they relaxed on the learned potential PET-MAD, so the simulation lets it split and rejoin with no saddle, beside any path that has one. DFT didn't test that.", "reaction_energy_eV": {"rev-vdW-DF2": -0.21, "r²SCAN+rVV10": -0.29, "optB88-vdW": -0.08, "RPBE": -0.07}}, {"step": "SiHCl2* → SiCl2* + H*", "times": "3", "rev-vdW-DF2": [0.21, 0.25, 11.1, 11.5, 11.8], "r²SCAN+rVV10": [0.3, 0.3, 10.5, 11.1, 11.4], "optB88-vdW": [0.22, 0.27, 10.9, 11.3, 11.7], "RPBE": [0.19, 0.25, 11.1, 11.5, 11.9], "bonds_at_the_saddle": "Si–H 2.29 Å", "log10_prefactor": 13.7}, {"step": "SiCl2* → SiCl* + Cl*", "rev-vdW-DF2": [-0.13, 0.1, 11.6, 11.8, 11.9], "r²SCAN+rVV10": [-0.01, 0.17, 10.9, 11.2, 11.4], "optB88-vdW": [-0.16, 0.09, 11.8, 11.9, 12.0], "RPBE": [-0.35, 0.09, 11.7, 11.9, 12.0], "bonds_at_the_saddle": "Si–Cl 2.75 Å", "log10_prefactor": 12.7}, {"step": "SiCl* → Cl* + Si*", "rev-vdW-DF2": [-0.21, 0.32, 8.9, 9.5, 9.9], "r²SCAN+rVV10": [-0.26, 0.32, 9.0, 9.6, 10.0], "optB88-vdW": [-0.17, 0.35, 8.6, 9.2, 9.7], "RPBE": [0.03, 0.52, 6.8, 7.8, 8.4], "bonds_at_the_saddle": "Si–Cl 2.28 Å", "log10_prefactor": 12.3}, {"step": "SiCl2* + Cl* → SiCl3*", "times": "2", "rev-vdW-DF2": [0.22, 0.44, 7.8, 8.7, 9.2], "r²SCAN+rVV10": [0.31, 0.43, 7.9, 8.7, 9.3], "optB88-vdW": [0.08, 0.44, 7.7, 8.6, 9.2], "RPBE": [0.03, 0.42, 8.0, 8.8, 9.3], "bonds_at_the_saddle": "Si–Cl 2.92 Å", "log10_prefactor": 12.5}, {"step": "SiCl3* + H* → SiHCl3*, with no saddle by assumption", "times": "2", "note": "Many starts of SiHCl3* fell apart as they relaxed on the learned potential PET-MAD, so the simulation lets it split and rejoin with no saddle, beside any path that has one. DFT didn't test that.", "reaction_energy_eV": {"rev-vdW-DF2": 0.25, "r²SCAN+rVV10": 0.22, "optB88-vdW": 0.24, "RPBE": 0.23}}, {"step": "SiHCl3* → SiHCl3(g)", "times": "2", "rev-vdW-DF2": [1.57, 1.57, 0.3, 3.1, 5.0], "r²SCAN+rVV10": [1.81, 1.81, -2.3, 1.0, 3.2], "optB88-vdW": [1.52, 1.52, 0.9, 3.6, 5.4], "RPBE": [0.62, 0.62, 10.4, 11.4, 12.1], "log10_prefactor": 16.9}, {"step": "2 Ni(s) + Si* → Ni2Si(s)", "reaction_energy_eV": {"rev-vdW-DF2": -1.16, "r²SCAN+rVV10": -1.23, "optB88-vdW": -1.06, "RPBE": -1.04}}, {"step": "2 H* → H2*", "times": "2", "rev-vdW-DF2": [-0.04, 0.4, 9.3, 10.1, 10.7], "r²SCAN+rVV10": [-0.05, 0.37, 9.7, 10.4, 10.9], "optB88-vdW": [-0.09, 0.4, 9.4, 10.2, 10.7], "RPBE": [-0.01, 0.47, 8.7, 9.6, 10.2], "bonds_at_the_saddle": "H–H 1.59 Å", "log10_prefactor": 13.7}, {"step": "H2* → H2(g)", "times": "2", "rev-vdW-DF2": [0.58, 0.58, 9.0, 9.9, 10.6], "r²SCAN+rVV10": [0.73, 0.73, 7.4, 8.6, 9.5], "optB88-vdW": [0.52, 0.52, 9.7, 10.5, 11.1], "RPBE": [0.37, 0.37, 11.2, 11.7, 12.1], "log10_prefactor": 15.0}]}]}, "competing_reactions": {"fastest_steps_of_each_reactant_and_ligand": {"Ni(CO)4*": [{"step": "Ni(CO)4* → Ni(CO)3* + CO*", "note": "Its lowest proposed path had no saddle. Any further barrier is the height of a pose on that path over the lowest one.", "rev-vdW-DF2": [-1.9, 0.08, 11.2, 11.3, 11.4], "r²SCAN+rVV10": [-2.14, 0.0, 12.8, 12.6, 12.5], "optB88-vdW": [-1.71, 0.21, 9.9, 10.2, 10.5], "RPBE": [-1.65, 0.41, 7.7, 8.4, 8.9], "log10_prefactor": 12.0}, {"step": "Ni(CO)4* → Ni(CO)4(g)", "rev-vdW-DF2": [2.02, 2.02, -4.0, -0.4, 2.1], "r²SCAN+rVV10": [2.21, 2.21, -6.0, -2.0, 0.7], "optB88-vdW": [2.09, 2.09, -4.6, -0.9, 1.7], "RPBE": [0.99, 0.99, 7.1, 8.7, 9.9], "log10_prefactor": 17.4}], "SiH2Cl2*": [{"step": "SiH2Cl2* → SiHCl2* + H*", "rev-vdW-DF2": [-0.21, 0.05, 12.6, 12.6, 12.7], "r²SCAN+rVV10": [-0.29, 0.08, 12.3, 12.4, 12.5], "optB88-vdW": [-0.08, 0.08, 12.3, 12.4, 12.5], "RPBE": [-0.07, 0.08, 12.3, 12.4, 12.5], "bonds_at_the_saddle": "Si–H 2.07 Å", "log10_prefactor": 13.1}, {"step": "SiH2Cl2* → SiH2Cl* + Cl*", "rev-vdW-DF2": [-0.55, 0.57, 6.9, 7.9, 8.6], "r²SCAN+rVV10": [-0.66, 0.66, 5.9, 7.1, 8.0], "optB88-vdW": [-0.45, 0.6, 6.6, 7.6, 8.4], "RPBE": [-0.37, 0.69, 5.6, 6.8, 7.7], "bonds_at_the_saddle": "Cl–Si 2.90 Å", "log10_prefactor": 12.9}, {"step": "SiH2Cl2* → SiH2Cl2(g)", "rev-vdW-DF2": [1.85, 1.85, -2.7, 0.7, 3.0], "r²SCAN+rVV10": [2.15, 2.15, -5.9, -2.0, 0.7], "optB88-vdW": [1.72, 1.72, -1.4, 1.7, 3.9], "RPBE": [1.02, 1.02, 6.1, 7.9, 9.2], "log10_prefactor": 16.9}], "CO*": [{"step": "CO* → CO(g)", "values": "as above"}, {"step": "CO* → C* + O*", "rev-vdW-DF2": [1.3, 2.29, -12.4, -8.3, -5.4], "r²SCAN+rVV10": [1.13, 2.31, -12.7, -8.5, -5.5], "optB88-vdW": [1.38, 2.23, -11.8, -7.8, -4.9], "RPBE": [1.65, 2.73, -17.1, -12.2, -8.7], "bonds_at_the_saddle": "C–O 1.96 Å", "log10_prefactor": 11.9}]}, "the_precursor_alone": {"about": "One dose and purge of the precursor on the clean face at 400 °C, in rev-vdW-DF2's simulation.", "gases_given_off_less_taken_up_per_nm2": {"CO(g)": 620000, "Ni(CO)4(g)": -160000}, "left_on_each_nm2": {"Ni*": 3.9}, "one_of_its_routes": "Ni(CO)4(g) → Ni(s) + 4 CO(g)", "steps": [{"step": "Ni(CO)4(g) → Ni(CO)4*", "values": "as above"}, {"step": "Ni(CO)4* → Ni(CO)3* + CO*, with no saddle by assumption", "values": "as above"}, {"step": "Ni(CO)3* → Ni(CO)2* + CO*", "values": "as above"}, {"step": "Ni(CO)2* → Ni(CO)* + CO*", "values": "as above"}, {"step": "Ni(CO)* → Ni* + CO*", "values": "as above"}, {"step": "CO* → CO(g)", "times": "4", "values": "as above"}, {"step": "Ni* → Ni(s)", "values": "as above"}]}, "by_thermodynamics": {"about": "Each reactant's most favourable overall reaction by itself or with the film, whatever its rate, among the calculated solids and this network's gases, by rev-vdW-DF2's free energy at 300 °C.", "Ni(CO)4": {"reaction": "74/7 Ni2Si(s) + Ni(CO)4(g) → 5/7 Ni31Si12(s) + 2 SiO2(s) + 4 C(s)", "electronic energy, and free energy at 200, 300 and 400 °C with each gas at 1 bar, in eV": {"rev-vdW-DF2": [-9.59, -7.83, -7.49, -7.15], "r²SCAN+rVV10": [-10.55, -8.79, -8.45, -8.11], "optB88-vdW": [-10.3, -8.54, -8.2, -7.86], "RPBE": [-7.11, -5.35, -5.01, -4.67]}, "agreement": "The functionals agree on the sign at 300 °C, where they differ by up to 3.44 eV, or 47% of its mean size."}, "SiH2Cl2": {"reaction": "1/2 Ni2Si(s) + SiH2Cl2(g) → NiSi(s) + 1/2 SiCl4(g) + H2(g)", "electronic energy, and free energy at 200, 300 and 400 °C with each gas at 1 bar, in eV": {"rev-vdW-DF2": [-0.29, -0.46, -0.48, -0.51], "r²SCAN+rVV10": [-0.25, -0.42, -0.45, -0.48], "optB88-vdW": [-0.22, -0.4, -0.42, -0.45], "RPBE": [-0.11, -0.28, -0.31, -0.34]}, "agreement": "The functionals agree on the sign at 300 °C, where they differ by up to 0.17 eV, or 41% of its mean size."}}, "decomposition_in_the_gas": {"method": "Single points in Gaussian bases in our DFT code, on PBE0-D3(BJ) structures, for the single steps that a search with the learned potential OrbMol-v2 found likeliest. Saddles have transition-state theory's rates, and bonds that break without one a ceiling, from rejoining at every collision. The rates are for 10 Pa of the vapour in 100 Pa of N2, and are forward ones alone, so less is lost where the products rejoin. Surfaces, chains and routes of several steps aren't counted, and can be far faster. Against 5 measured rates of silanes' and aluminium alkyls' eliminations at high pressure, the rates were off by a mean factor of 18.1 in ωB97M-V, 19.8 in PBE0-D3(BJ) and 86.0 in r²SCAN-D4. As free-energy barriers, in ωB97M-V, 8 differences between them of over 0.2 eV (0.68 on average) were 29% off, and 100% had the right sign. So ωB97M-V missed our pass mark (tenfold, with differences under 50% off and 85% right in sign). No transition metal's rate was checked, nor the slowing at low pressure. These rates aren't in the simulation.", "Ni(CO)4": {"fastest_at_400_°C": "Ni(CO)4 → Ni(CO)3 + CO", "doubts": ["Some of these results are doubtful; see the notes after them."], "log10 of a ceiling on the calculated channels' forward rate per second at 200, 300 and 400 °C": {"ωB97M-V": [4.4, 5.4, 6.0], "PBE0-D3(BJ)": [3.4, 4.7, 5.5], "r²SCAN-D4": [1.8, 3.6, 4.7], "ωB97M(2)": [0.3, 2.5, 3.9], "CCSD(T)": [2.6, 4.2, 5.1]}, "notes_on_the_results": {"doubts": ["ωB97M-V's energy of Ni(CO)4 → Ni(CO)3 + CO is 29 kJ/mol below CCSD(T)'s 131 (both electronic), so the main value is unsure."]}}, "SiH2Cl2": {"fastest_at_400_°C": "SiH2Cl2 → SiHCl + HCl", "log10 of the calculated channels' forward rate per second at 200, 300 and 400 °C": {"ωB97M-V": [-18.9, -13.3, -9.4], "PBE0-D3(BJ)": [-17.4, -12.1, -8.4], "r²SCAN-D4": [-18.2, -12.7, -8.9], "ωB97M(2)": [-19.7, -14.0, -10.0], "CCSD(T)": [-19.3, -13.6, -9.7]}}}}, "simulated_growth": {"about": "Simulated every 25 °C. Growth is the metal's atoms a nm² in the last cycle, and counts from 0.15. It's unlimited, as in chemical vapour deposition, if it's over 30 or if a dose of the precursor by itself still deposits over a quarter as much after 200 to 1,900 s of it, on the shared steps, which lack any traps or routes that this cycle's add. That deposit may then still be changing, by tenfold or more. What one reactant deposits otherwise is named at about that share, and etching is a net loss of the metal. Such rates assume an endless supply of gas. Self-limited growth needn't be saturated, since the cycle may clear the residues that stop a reactant by itself. A window is where growth is self-limited, the metal's share of the deposit is within 9 at.% of the film's, the precursor doesn't go on depositing with its residues, and no foreign solid is named. One is named only if it's favoured at the end of every dose (in unlimited growth, of the precursor's), among the elements and the incomplete set of compounds, nearly all binary, that were calculated. The face also has to hold over one atom a nm² of each of its foreign elements, even if only in whole ligands, so a solid may be favoured within a window too. Of several, the one that gains most for each of its atoms is named, though another may be more stable. All four functionals put every checked deposition from a halide, a carbonyl or RuO4 too far uphill, by about half of its enthalpy's mean size, so a lack of growth, or etching, may be false even where they agree.", "doubt": "Any metal from the precursor by itself grows at this compound face's rates, though it would soon cover the face, so such growth may be false. The precursor's carbon has no sink in the model's main runs, so any that stays shuts the face, and limits the growth by assumption. A lack of deposition by the precursor alone, or a window's upper end, is therefore no sign that it's stable. In the other limit, if its carbon can also become graphite with no barrier, which may be too easy, the precursor alone first goes on depositing at 50 °C in rev-vdW-DF2. Only bare C atoms and chains become graphite, so any other fragments can jam the face, and delay that by over 100 K. ", "rev-vdW-DF2": {"outcomes": {"50 °C": "unlimited growth", "75 to 100 °C": "unlimited growth, off the film's composition, with solid SiO2 favoured", "125 to 650 °C": "unlimited growth, off the film's composition, with solid C favoured"}, "°C": [100, 150, 200, 250, 300, 350, 400], "Ni in a cycle": [1700, 10000, 51000, 150000, 170000, 160000, 160000], "Si in a cycle": [1700, 10000, 52000, 150000, 170000, 170000, 170000], "Ni from the precursor alone, with no sink for its carbon": [1600, 10000, 51000, 150000, 170000, 160000, 160000], "Ni from the precursor alone, if its residues can form solids, and its carbon graphite, with no barrier": [1600, 10000, 51000, 150000, 170000, 160000, 160000], "C left in broken ligands by its first dose": [0, 0, 0, 0, 0, 0, 0]}, "r²SCAN+rVV10": {"outcomes": {"50 to 75 °C": "unlimited growth, off the film's composition", "100 to 125 °C": "unlimited growth, off the film's composition, with solid SiO2 favoured", "150 °C": "unlimited growth, with solid C favoured", "175 to 650 °C": "unlimited growth, off the film's composition, with solid C favoured"}, "°C": [100, 150, 200, 250, 300, 350, 400], "Ni in a cycle": [680, 4600, 22000, 91000, 160000, 160000, 160000], "Si in a cycle": [35, 1900, 45000, 180000, 320000, 320000, 310000], "Ni from the precursor alone, with no sink for its carbon": [680, 4600, 22000, 91000, 160000, 160000, 160000], "Ni from the precursor alone, if its residues can form solids, and its carbon graphite, with no barrier": [680, 4600, 22000, 91000, 160000, 160000, 160000], "C left in broken ligands by its first dose": [0, 0, 0, 0, 0, 0, 0]}, "optB88-vdW": {"outcomes": {"50 °C": "unlimited growth", "75 to 100 °C": "unlimited growth, off the film's composition, with solid SiO2 favoured", "125 to 625 °C": "unlimited growth, off the film's composition, with solid C favoured", "650 °C": "unlimited growth, off the film's composition"}, "°C": [100, 150, 200, 250, 300, 350, 400], "Ni in a cycle": [5700, 35000, 130000, 170000, 170000, 160000, 160000], "Si in a cycle": [5700, 35000, 130000, 180000, 170000, 160000, 160000], "Ni from the precursor alone, with no sink for its carbon": [5700, 35000, 130000, 170000, 170000, 160000, 160000], "Ni from the precursor alone, if its residues can form solids, and its carbon graphite, with no barrier": [5700, 35000, 130000, 170000, 170000, 160000, 160000], "C left in broken ligands by its first dose": [0, 0, 0, 0, 0, 0, 0]}, "RPBE": {"outcomes": {"50 to 100 °C": "unlimited growth", "125 °C": "unlimited growth; a dose converts or removes nearly all of the main solid within reach, so the amounts may depend on that assumed depth", "150 to 275 °C": "unlimited growth", "300 to 500 °C": "unlimited growth, with solid C favoured", "525 to 650 °C": "unlimited growth"}, "°C": [100, 150, 200, 250, 300, 350, 400], "Ni in a cycle": [87, 360, 1700, 7500, 28000, 83000, 130000], "Si in a cycle": [49, 230, 1200, 5000, 18000, 45000, 69000], "Ni from the precursor alone, with no sink for its carbon": [59, 320, 1700, 7500, 28000, 84000, 140000], "Ni from the precursor alone, if its residues can form solids, and its carbon graphite, with no barrier": [59, 320, 1700, 7500, 28000, 84000, 140000], "C left in broken ligands by its first dose": [0, 0, 0, 0, 0, 0, 0]}, "rev-vdW-DF2, if every adsorbate crowds every other": {"50 to 175 °C": "unlimited growth, off the film's composition", "200 to 250 °C": "unlimited growth", "275 to 575 °C": "unlimited growth, off the film's composition, with solid C favoured", "600 to 650 °C": "unlimited growth, off the film's composition"}, "rev-vdW-DF2, if a metal atom can join or leave the film with one halogen, as at a kink": {"50 °C": "unlimited growth", "75 to 100 °C": "unlimited growth, off the film's composition, with solid SiO2 favoured", "125 to 650 °C": "unlimited growth, off the film's composition, with solid C favoured"}}, "one_simulated_cycle": {"about": "Cycle 9 of rev-vdW-DF2's simulation at 50 °C, on each nm². Only the largest amounts are given.", "doses": [{"dose": "Ni(CO)4", "gases_given_off_less_taken_up": {"CO(g)": 740, "Ni(CO)4(g)": -180, "SiCl4(g)": 0.042}, "left_after_its_purge": {"NiCl2*": 3.7, "Ni(CO)3*": 2.8, "Ni*": 2.0, "CO*": 0.75, "Ni(CO)*": 0.19}, "change_in_solids": {"Ni(s)": 160, "Ni2Si(s)": 9.6, "NiSi(s)": -2.2}}, {"dose": "SiH2Cl2", "gases_given_off_less_taken_up": {"SiH2Cl2(g)": -520, "H2(g)": 410, "SiHCl3(g)": 230, "SiCl2(g)": 180, "CO(g)": 1.7}, "left_after_its_purge": {"CO*": 7.7, "SiCl*": 7.2, "SiCl2*": 0.15, "SiCl3*": 0.068}, "change_in_solids": {"Ni(s)": -160, "Ni2Si(s)": 60, "NiSi(s)": 47, "Ni3Si2(s)": 0.18}}]}, "simulated_window_up_to_400_°C": {"rev-vdW-DF2": "none", "r²SCAN+rVV10": "none", "optB88-vdW": "none", "RPBE": "none", "agreement": "No functional has one.", "rev-vdW-DF2, if every adsorbate crowds every other": "none", "rev-vdW-DF2, if a metal atom can join or leave the film with one halogen, as at a kink": "none"}}